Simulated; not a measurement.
{"formula": "Ba2CaAl2Sb4", "space_group": "C2/m", "property": "relaxed structure and formation energy", "method": {"name": "r²SCAN+rVV10", "program": "dft", "known_error": "On compounds with a large volume per atom in our tests, it missed measured formation enthalpies by 0.06 eV per atom and volumes by 1.7% on average. Its competing phases and elements may have used one too. Put on one zero, their energies agreed within 0.13 meV per atom in nine of ten, but about one magnetic run in fifty ended in another state."}, "notes": ["A learned potential took the relaxation's first steps, and DFT finished it. No distortion of lower symmetry was looked for, except any that an order of spins or orbitals brings, so the crystal may be unstable against one.", "The values with spin–orbit coupling rest on a further run, with no atom moved. All the others leave it out.", "The hull is built from a list of measured and predicted phases of these elements, in the same method. Most of those were relaxed by a learned potential and then loosely by DFT, which in a few left the potential's cell as it was.", "A label such as Sb1 counts that element's sites, in the structure's order.", "The formation energy is relative to bcc Ba, fcc Ca, fcc Al and rhombohedral Sb.", "Our list of phases has no other structure of this formula, so none was compared."], "caution": "Some of these results are doubtful; see the notes after them.", "values": {"formation_energy_eV_per_atom": -0.912, "energy_above_hull_meV_per_atom": 3, "cohesive_energy_eV_per_atom": 3.73, "band_gap_eV": 0.14, "gap_is_direct": false, "least_direct_gap_eV": 0.18, "density_g_per_cm3": 4.92, "volume_Å3_per_atom": 32.1, "magnetic_order": "none", "formation_energy_with_spin_orbit_eV_per_atom": -0.912, "band_gap_with_spin_orbit_eV": 0.13, "least_direct_gap_with_spin_orbit_eV": 0.14, "dimensions_of_bonding": 3, "is_polar": false, "nearest_neighbours_Å": {"Al–Sb": 2.61, "Ca–Sb": 3.15, "Ba–Sb": 3.52}, "neighbours": {"Ba": "7 Sb at 3.52 to 3.72 Å, 1 Ba at 3.99 Å and 2 Al at 4.01 Å", "Ca": "6 Sb (4 at 3.15 and 2 at 3.35 Å) and 4 Al at 3.65 Å", "Al": "4 Sb (1 at 2.61, 2 at 2.76 and 1 at 2.81 Å), 2 Al at 3.43 Å and 2 Ca at 3.65 Å", "Sb1": "3 Al (2 at 2.76 and 1 at 2.81 Å), 1 Ca at 3.35 Å and 3 Ba (2 at 3.64 and 1 at 3.72 Å)", "Sb2": "1 Al at 2.61 Å, 2 Ca at 3.15 Å and 4 Ba (2 at 3.52 and 2 at 3.57 Å)"}, "shortest_distances_of_other_pairs_Å": {"Sb–Sb": 3.85}, "lowest_mixture_of_other_formulas": [{"formula": "Ba7Al4Sb9", "space_group": "Pmmn", "share_of_atoms": 0.635, "formation_energy_eV_per_atom": -0.989, "structure_is_from": "the Materials Project"}, {"formula": "Ca3AlSb3", "space_group": "Pnma", "share_of_atoms": 0.259, "formation_energy_eV_per_atom": -1.02, "structure_is_from": "the Materials Project"}, {"formula": "AlSb", "space_group": "F-43m", "share_of_atoms": 0.095, "formation_energy_eV_per_atom": -0.238, "structure_is_from": "the Materials Project"}, {"formula": "Al", "share_of_atoms": 0.011}], "energy_above_that_mixture_meV_per_atom": 3}, "structure": {"cell": {"a": 16.791, "b": 4.419, "c": 8.254, "beta": 109.37}, "sites": [["Ba", "4i", 0.1247, 0, 0.5513], ["Ca", "2a", 0, 0, 0], ["Al", "4i", 0.3312, 0, 0.0232], ["Sb", "4i", 0.2098, 0, 0.189], ["Sb", "4i", 0.4807, 0, 0.2566]], "relaxed_in": "r²SCAN+rVV10", "before_relaxation": {"source": "a calculated one from the Alexandria database", "space_group": "C2/m", "cell": {"a": 16.854, "b": 4.603, "c": 8.106, "beta": 109.48}, "sites": [["Ba", "4i", 0.1283, 0, 0.5616], ["Ca", "2a", 0, 0, 0], ["Al", "4i", 0.3312, 0, 0.0191], ["Sb", "4i", 0.2084, 0, 0.1869], ["Sb", "4i", 0.485, 0, 0.2603]]}}, "notes_on_the_results": {"notes": ["With a gap as narrow as this crystal's, r²SCAN+rVV10 can put the wrong valley lowest, as it does in Ge.", "The relaxed crystal is itself among the listed phases, one from Alexandria.", "No moments survive from a start with parallel spins.", "The band gap is indirect, from a point near k = (1, 0.12, 0) to the zone-boundary point k = (1, 0, 0). At their nearest, the two edges' k-points lie 0.17 Å⁻¹ apart. The least direct gap lies at the zone-boundary point k = (1, 0, 0). Here k is in the reciprocal axes of the conventional cell.", "Spin–orbit coupling changes the gap by at most a third, and on average narrows the direct gaps by under a third of the least one, so the bands are taken not to be inverted by it.", "In r²SCAN+rVV10, a gap as narrow as this crystal's is often half the real one, or less."]}, "run_times": {"relaxation_and_ground_state": ["The learned potential PET-MAD, first guess at the structure, which DFT may not use (9 atoms): 14 s on 4 vCPUs (AMD EPYC).", "r²SCAN+rVV10 single point, 5 runs (9 atoms): from 7 s (48 k-points, light settings) to 14 s (144 k-points) on 4 vCPUs (AMD EPYC), summing to 59 s.", "r²SCAN+rVV10 relaxation (9 atoms, 80 k-points, 7 steps): 14 s on 16 vCPUs (AMD EPYC).", "r²SCAN+rVV10 single point with band energies, 2 runs (9 atoms, 80 k-points): 11 s (bands at 31 k-points) and 13 s (bands at 142 k-points) on 16 vCPUs (AMD EPYC).", "r²SCAN+rVV10 single point with band energies (9 atoms, 80 k-points, bands at 15 k-points): 11 s on 4 vCPUs (AMD EPYC).", "r²SCAN+rVV10+SOC single point with band energies, 2 runs (9 atoms, 48 k-points): 11 s (bands at 11 k-points) and 22 s (with a search for the band edges over many further k-points) on 16 vCPUs (AMD EPYC).", "Together these used 25 vCPU-minutes."]}}